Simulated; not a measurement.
{"material": "P4₂/mnm CoGa₃(111) on Pm-3m SmRh(111)", "family": "joints between two conductors", "design": {"substrate": "SmRh", "film": "CoGa3", "fit": 1}, "method": "One abrupt interface between two stoichiometric slabs in vacuum, at 0 K, with the film strained to the substrate. Each crystal was relaxed beforehand in r²SCAN+rVV10 in VASP. The learned potential PET-MAD ranked its faces and endings, and with D3 chose the arrangement, and but for a ferromagnet set the film's thinning and inner displacements and each slab's far face, which DFT holds as they are. r²SCAN+rVV10 in our DFT code (PAW, 480 eV, dipole correction) relaxed up to 6 Å on each side of the interface, and the same atoms of each slab alone, for up to three pairs of endings. The values are those of the pair with the highest work of separation less what its two cuts cost in the potential.", "check_against_measurements": {"summary": "The works were compared with published values for 30 pairs. The 6 pairs of solid elements, whose values rest on estimated surface energies, were 0.27 J/m² off (root mean square), but the 24 of a metal on a carbide, nitride or boride, mostly measured as liquid drops and then raised by 28% (the median by which the solid metals' calculated surface energies exceed their liquids' measured surface tensions), were 1.3 J/m² too high on average, and their differences hardly beat predicting none (1.15 against 1.26 J/m²). The work functions of 41 faces, nearly all of elements, were 0.31 eV off, and 0.11 eV too low on average. Works between other compounds, and the distance, are unchecked. About a fifth of the library was added after this comparison: most of its magnets, ordered alloys and semimetals, every crystal of over 24 atoms, and those with Pr, Nd or a noble gas.", "properties": {"work of separation": {"bar": "missed, with an error in a change of 1.18 J/m², against a bar of 0.45 and 1.44 for predicting no change", "least_change_taken_as_resolved": "1.45 J/m²"}, "contact potential": {"bar": "missed, with an error in a change of 0.41 eV, against a bar of 0.30 and 0.82 for predicting no change", "least_change_taken_as_resolved": "0.45 eV"}}}, "known_limit": "Where our DFT code holds a lanthanide's 4f shell in the core, it uses pslibrary's PAW files with an added f projector. That projector was set by agreement with VASP, so a repeat in VASP isn't wholly independent. Where a line on other endings gives only their values, their warnings weren't printed. Such an ending may have a field, charge in its bands, next to no gap or rearranged atoms, as about half of those in a test of junctions did.", "warnings": ["The 4f electrons of Sm are held in the core, as for a trivalent atom.", "Nothing tests whether the two crystals would react, or whether this interface could be grown. Other faces, endings or oxygen contents can give very different values."], "caution": "Some of these results are doubtful; see the notes after them.", "substrate": {"formula": "SmRh", "space_group": "Pm-3m", "lattice_lengths_A": [3.468, 3.468, 3.468], "face": "(111)", "cells_in_the_ending": 1, "outer_planes_before_relaxing": "Rh, Sm at 1.0 Å, Rh at 2.0 Å", "bare_work_function_eV": 3.8}, "film": {"formula": "CoGa3", "space_group": "P4_2/mnm", "lattice_lengths_A": [6.161, 6.161, 6.355], "face": "(111)", "cells_in_the_ending": 1, "outer_planes_before_relaxing": "Ga₃, Ga at 0.3 Å, CoGa₂ at 1.1 Å, Co₂Ga₃ at 1.9 Å", "bare_work_function_eV": 4.17}, "fit": "1 cell of CoGa₃(111) on 3 of SmRh(111), with [10-1] along [1-21], in 62.5 Å² and 100 atoms; the film is strained by −2.5% and −4.5% in the plane and +2.6% along its normal", "values": {"work_of_separation_J_per_m2": 3.29, "shortest_distance_across_A": 2.39, "contact_potential_eV": 0.37}, "standard_errors": {"contact_potential_eV": 0.13, "shortest_distance_across_A": 0.01}, "definitions": {"work_of_separation_J_per_m2": "The energy to part the interface into two relaxed slabs, with the film still strained.", "shortest_distance_across_A": "The shortest distance between an atom of the substrate and one of the film.", "contact_potential_eV": "The film's work function less the substrate's, on the bare faces that join.", "standard_errors": "Rough allowances for tied endings, a field in a slab or charge in r²SCAN's bands. They aren't statistical, and leave out the method's own error."}, "search": ["the learned potential PET-MAD, with D3's dispersion, relaxed 96 placings of 6 pairs of endings, and has a work of separation of 3.42 J/m² for this one", "SmRh ends, before relaxing and in one cell of its face, in Rh, Sm at 1.0 Å, Rh at 2.0 Å", "CoGa₃ ends, before relaxing and in one cell of its face, in Ga₃, Ga at 0.3 Å, CoGa₂ at 1.1 Å, Co₂Ga₃ at 1.9 Å", "the potential has no spin, and was given Y in place of Sm"], "other_endings": ["in the same DFT with CoGa₃ ending in Ga₂, CoGa₂ at 1.0 Å, Co₂Ga₃ at 1.8 Å, Ga at 2.0 Å, which ranks 0.01 J/m² behind: contact potential +0.64 eV and work of separation 3.28 J/m²", "in the same DFT with CoGa₃ ending in CoGa₂, Co₂Ga₃ at 0.9 Å, Ga at 1.1 Å, CoGa₂ at 1.8 Å, which ranks 0.20 J/m² behind: contact potential +0.75 eV and work of separation 3.09 J/m²", "another pair of endings ties with the first, in this ranking or in the potential's alone, so its values could have come first"], "bonding": "shortest distance across 2.39 Å (Ga–Rh, the film's atom first); contacts within 1.17 times their covalent radii and 0.7 Å of both atoms' shortest: Ga–Rh 24.0 per nm² at 2.39–2.82 Å, Co–Rh 4.8 per nm² at 2.83–3.09 Å, Ga–Sm 8.0 per nm² at 2.94–3.44 Å, Co–Sm 1.6 per nm² at 3.71 Å", "structure": {"cell_A": [[0.0, 8.495, 0.0], [-7.357, -4.248, 0.0], [0.0, 0.0, 38.4]], "symbols": "Sm Rh Sm Rh Sm Rh Sm Rh Sm Rh Sm Rh Sm Rh Sm Rh Sm Rh Sm Rh Sm Rh Sm Rh Sm Rh Sm Rh Sm Rh Sm Rh Sm Rh Sm Rh Ga Ga Co Ga Co Co Ga Ga Ga Co Ga Ga Ga Ga Ga Ga Ga Ga Co Ga Co Co Ga Ga Ga Co Ga Ga Ga Ga Ga Ga Ga Ga Co Ga Co Co Ga Ga Ga Co Ga Ga Ga Ga Ga Ga Ga Ga Co Ga Co Co Ga Ga Ga Co Ga Ga Ga Ga Ga Ga", "substrate_atoms": 36, "positions_from_the_learned_potential_A": [[-4.91, 0.0, 6.52], [-4.91, 2.83, 7.53], [-2.45, 1.41, 8.41], [-4.91, -0.0, 9.29], [-4.9, 2.83, 10.34], [-2.45, 1.42, 11.25], [-4.89, 0.0, 12.27], [-4.91, 2.85, 13.28], [-2.46, 1.45, 14.19], [-4.87, 0.06, 15.26], [-5.0, 2.87, 16.3], [-2.49, 1.49, 17.01], [-0.0, 0.0, 6.52], [-0.0, 2.83, 7.53], [-4.9, 5.66, 8.41], [-0.0, 8.49, 9.29], [-7.36, -1.42, 10.34], [-4.9, 5.66, 11.25], [-0.0, 0.01, 12.24], [-7.35, -1.41, 13.27], [-4.9, 5.66, 14.17], [-0.01, 0.0, 15.08], [-7.22, -1.35, 16.21], [-4.58, 5.58, 16.97], [-2.45, 4.25, 6.52], [-2.46, 7.08, 7.53], [-7.36, 1.41, 8.41], [-2.45, 4.25, 9.29], [-2.45, 7.08, 10.34], [-7.36, 1.42, 11.25], [-2.45, 4.25, 12.18], [-2.45, 7.07, 13.23], [-7.33, 1.42, 14.15], [-2.44, 4.25, 14.92], [-2.42, 7.08, 16.14], [-0.1, 5.77, 17.02], [-5.64, -2.46, 31.88], [-0.63, 0.43, 31.85], [-5.87, 3.72, 31.66], [-4.7, 1.69, 31.56], [-2.67, 0.64, 30.86], [-4.81, -0.59, 30.87], [-3.62, 4.21, 31.39], [-0.06, 6.26, 31.39], [-2.76, 6.83, 31.09], [-1.68, 4.96, 30.32], [-1.85, 2.63, 30.16], [-6.94, -0.31, 30.16], [-5.93, 3.82, 29.37], [-4.99, -2.12, 29.19], [-1.27, 0.03, 29.18], [-4.03, 0.52, 28.97], [-0.74, 6.03, 28.42], [-3.07, 4.69, 28.41], [-0.96, 3.7, 28.04], [-7.2, -2.48, 27.56], [-5.08, 4.98, 27.32], [-7.36, 3.67, 27.32], [-6.23, 0.07, 27.37], [-2.54, 2.2, 27.38], [-5.25, 2.65, 27.12], [-4.14, 0.71, 26.65], [-4.31, -1.61, 26.34], [-2.05, -0.32, 26.36], [-1.1, 3.94, 25.67], [-0.11, 6.49, 25.5], [-3.79, 4.37, 25.5], [-6.49, -3.69, 25.32], [-3.27, 1.85, 24.65], [-5.53, 0.57, 24.63], [-3.45, -0.47, 24.35], [-2.33, 6.1, 23.84], [-0.23, 5.07, 23.66], [-2.51, 3.76, 23.65], [-1.37, 0.17, 23.65], [-5.04, -1.96, 23.65], [-0.4, 2.72, 23.42], [-6.64, -3.49, 22.98], [-6.87, 2.7, 22.51], [-4.54, 3.95, 22.61], [-3.58, -0.17, 22.02], [-2.58, 2.4, 21.7], [-6.38, 0.2, 21.77], [-1.68, 4.93, 21.61], [-5.49, -2.38, 21.21], [-0.66, 0.56, 20.88], [-5.91, 3.88, 20.63], [-4.83, 1.92, 20.09], [-2.77, 0.83, 20.02], [-4.95, -0.47, 20.1], [-4.0, 4.45, 19.36], [-0.12, 6.86, 19.35], [-2.84, -1.5, 19.68], [-1.71, 5.06, 19.32], [-2.41, 4.22, 17.28], [-6.91, 0.05, 19.03], [-0.32, 0.19, 17.52], [-6.11, -2.44, 18.84], [-1.56, 2.59, 19.1], [-4.45, 0.12, 17.81]], "relaxed_positions_A": [[-4.91, 0.0, 6.52], [-4.91, 2.83, 7.53], [-2.45, 1.41, 8.41], [-4.91, -0.0, 9.29], [-4.9, 2.83, 10.34], [-2.45, 1.42, 11.25], [-4.84, -0.08, 12.35], [-4.84, 2.92, 13.2], [-2.7, 1.61, 14.54], [-4.87, -0.15, 15.41], [-5.65, 3.13, 17.13], [-3.11, 1.46, 17.41], [-0.0, 0.0, 6.52], [-0.0, 2.83, 7.53], [-4.9, 5.66, 8.41], [-0.0, 8.49, 9.29], [-7.36, -1.42, 10.34], [-4.9, 5.66, 11.25], [-0.04, 0.08, 12.33], [-7.26, -1.42, 13.39], [-4.75, 5.55, 14.48], [0.01, -0.0, 15.03], [-7.28, -1.78, 16.4], [-4.26, 5.87, 17.68], [-2.45, 4.25, 6.52], [-2.46, 7.08, 7.53], [-7.36, 1.41, 8.41], [-2.45, 4.25, 9.29], [-2.45, 7.08, 10.34], [-7.36, 1.42, 11.25], [-2.38, 4.26, 12.25], [-2.44, 7.13, 13.39], [-7.07, 1.44, 14.27], [-2.06, 4.48, 14.94], [-2.13, 7.12, 16.39], [-0.01, 5.06, 17.19], [-5.71, -2.65, 32.1], [-0.7, 0.24, 32.08], [-5.95, 3.53, 31.88], [-4.77, 1.5, 31.78], [-2.74, 0.45, 31.08], [-4.89, -0.78, 31.09], [-3.7, 4.02, 31.61], [-0.14, 6.07, 31.61], [-2.84, 6.64, 31.31], [-1.75, 4.77, 30.54], [-1.93, 2.44, 30.38], [-7.01, -0.5, 30.38], [-6.01, 3.63, 29.59], [-5.06, -2.31, 29.41], [-1.34, -0.16, 29.4], [-4.1, 0.33, 29.19], [-0.81, 5.84, 28.64], [-3.15, 4.5, 28.63], [-1.03, 3.51, 28.27], [-7.27, -2.67, 27.79], [-5.16, 4.79, 27.54], [-7.43, 3.48, 27.54], [-6.3, -0.12, 27.59], [-2.61, 2.01, 27.6], [-5.33, 2.46, 27.35], [-4.21, 0.52, 26.87], [-4.39, -1.8, 26.57], [-2.13, -0.51, 26.58], [-1.18, 3.75, 25.9], [-0.19, 6.3, 25.72], [-3.87, 4.18, 25.72], [-6.56, -3.88, 25.54], [-3.34, 1.66, 24.87], [-5.6, 0.38, 24.85], [-3.52, -0.66, 24.57], [-2.41, 5.91, 24.06], [-0.3, 4.88, 23.88], [-2.58, 3.57, 23.87], [-1.44, -0.02, 23.87], [-5.12, -2.15, 23.88], [-0.47, 2.53, 23.63], [-6.71, -3.7, 23.2], [-6.92, 2.5, 22.71], [-4.6, 3.78, 22.8], [-3.62, -0.51, 22.19], [-2.68, 2.17, 22.01], [-6.37, 0.03, 22.02], [-1.77, 4.85, 21.74], [-5.6, -2.58, 21.45], [-0.74, 0.31, 21.22], [-5.98, 3.64, 20.79], [-4.88, 1.7, 20.17], [-2.79, 0.66, 20.29], [-5.06, -0.7, 20.27], [-4.05, 4.4, 19.76], [-0.22, 6.64, 19.43], [-2.93, -1.56, 19.65], [-1.84, 4.94, 19.35], [-2.62, 4.0, 17.22], [-7.15, -0.28, 19.46], [-1.06, 0.41, 18.47], [-6.25, -2.77, 19.07], [-2.02, 2.62, 19.36], [-4.96, -0.08, 17.89]], "largest_force_eV_per_A": 0.075}, "notes_on_the_results": {"warnings": ["The interface has rearranged, moving an atom of Ga in CoGa₃ by 2.8 Å. The work includes that, and another search could end elsewhere."]}, "run_times": ["structure search with the learned potential PET-MAD and D3 (100 atoms): 404 s on 16 vCPUs (AMD EPYC).", "r²SCAN+rVV10 relaxation of a slab in our DFT code, 7 runs (36 to 100 atoms): 58 to 405 s each on 16 vCPUs (AMD EPYC, Intel Xeon).", "r²SCAN+rVV10 single point of a slab in our DFT code, 7 runs (36 to 100 atoms): 33 to 196 s each on 16 vCPUs (AMD EPYC)."]}